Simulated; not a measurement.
{"formula": "Nb2NiTe6", "space_group": "C2/m", "property": "relaxed structure and formation energy", "method": {"name": "r²SCAN+rVV10", "program": "dft", "known_error": "On layered crystals in our tests, it missed measured formation enthalpies by 0.08 eV per atom and volumes by 1.9% on average. Its competing phases and elements may have used any of our builds. Put on one zero, their energies agreed within 0.13 meV per atom in nine of ten, but about one magnetic run in fifty ended in another state."}, "notes": ["A learned potential took the relaxation's first steps, and DFT finished it. No distortion of lower symmetry was looked for, except any that an order of spins or orbitals brings, so the crystal may be unstable against one.", "The values with spin–orbit coupling rest on a further run, with no atom moved. All the others leave it out.", "The hull is built from a list of measured and predicted phases of these elements, in the same method. Most of those were relaxed by a learned potential and then loosely by DFT, which in a few left the potential's cell as it was.", "In our tests the cohesive energies of 22 transition metals missed by 0.4 eV per atom on average, and a compound carries its elements' errors in proportion.", "The states at the Fermi level are averaged over about 0.1 eV.", "A label such as Te1 counts that element's sites, in the structure's order.", "The formation energy is relative to ferromagnetic fcc Ni, bcc Nb and trigonal Te.", "Our list of phases has no other structure of this formula, so none was compared."], "values": {"formation_energy_eV_per_atom": -0.406, "energy_above_hull_meV_per_atom": 45, "cohesive_energy_eV_per_atom": 4.13, "band_gap_eV": 0.0, "states_at_fermi_level_per_eV_per_atom": 0.27, "unenhanced_sommerfeld_coefficient_mJ_per_K2_per_mol_of_atoms": 0.63, "density_g_per_cm3": 6.92, "volume_Å3_per_atom": 26.92, "magnetic_order": "none", "formation_energy_with_spin_orbit_eV_per_atom": -0.401, "band_gap_with_spin_orbit_eV": 0.0, "states_at_fermi_level_with_spin_orbit_per_eV_per_atom": 0.27, "dimensions_of_bonding": 2, "is_polar": false, "nearest_neighbours_Å": {"Ni–Te": 2.5, "Nb–Te": 2.79}, "neighbours": {"Ni": "4 Te (2 at 2.50 and 2 at 2.52 Å) [NiTe₄ square]", "Nb": "7 Te at 2.79 to 2.94 Å", "Te1": "1 Ni at 2.52 Å and 2 Nb at 2.81 Å", "Te2": "1 Ni at 2.50 Å, 2 Nb at 2.79 Å and 2 Te at 3.39 and 3.46 Å", "Te3": "3 Nb (2 at 2.86 and 1 at 2.94 Å) and 3 Te (1 at 3.39 and 2 at 3.45 Å)"}, "shortest_distances_of_other_pairs_Å": {"Ni–Nb": 3.4, "Ni–Ni": 3.59, "Nb–Nb": 3.59}, "lowest_mixture_of_other_formulas": [{"formula": "NbNiTe5", "space_group": "Cmcm", "share_of_atoms": 0.467, "formation_energy_eV_per_atom": -0.377, "structure_is_from": "the Materials Project"}, {"formula": "NbTe2", "space_group": "C2/m", "share_of_atoms": 0.4, "formation_energy_eV_per_atom": -0.547, "structure_is_from": "the Materials Project"}, {"formula": "NbNi2Te3", "space_group": "P2_1/m", "share_of_atoms": 0.133, "formation_energy_eV_per_atom": -0.421, "structure_is_by_analogy": true}], "energy_above_that_mixture_meV_per_atom": 45}, "structure": {"cell": {"a": 13.74, "b": 3.591, "c": 11.188, "beta": 118.6}, "sites": [["Ni", "2a", 0, 0, 0], ["Nb", "4i", 0.3296, 0, 0.7187], ["Te", "4i", -0.0043, 0, 0.2224], ["Te", "4i", 0.2068, 0, 0.1154], ["Te", "4i", 0.3385, 0, 0.461]], "relaxed_in": "r²SCAN+rVV10", "before_relaxation": {"source": "a guess, made by putting other elements into a structure that a learned potential had relaxed, and scaling its cell", "space_group": "C2/m", "cell": {"a": 14.332, "b": 3.614, "c": 11.517, "beta": 119.17}, "sites": [["Ni", "2a", 0, 0, 0], ["Nb", "4i", 0.3292, 0, 0.716], ["Te", "4i", 0.0023, 0, 0.2321], ["Te", "4i", 0.2116, 0, 0.1242], ["Te", "4i", 0.3356, 0, 0.4628]]}}, "notes_on_the_results": {"notes": ["Through its 4 Te, Ni shares edges with 4 Nb. Through its 7 Te, Nb shares faces with 2 Nb, and edges with 2 Ni and 2 Nb.", "The strongest bonds, judged by their lengths, form layers, and the shortest contact between those is Te–Te at 3.77 Å.", "No lower state came from starting with parallel or opposed spins.", "It has no gap, as the valence and conduction bands overlap, by at least 0.68 eV.", "With spin–orbit coupling it has no gap, as the valence and conduction bands overlap by at least 0.67 eV. Without it there is none, as they overlap by at least 0.68 eV. The two overlaps come from different k-points, so a change in them needn't all be the coupling's."]}, "run_times": {"relaxation_and_ground_state": ["The learned potential PET-OMat, first guess at the structure, which DFT may not use (9 atoms): 7 s on 4 vCPUs (Intel Xeon).", "r²SCAN+rVV10 single point, 3 runs (9 atoms): from 14 s (144 k-points, light settings) to 18 s (40 k-points, spin-polarised) on 4 vCPUs (AMD EPYC), summing to 48 s.", "r²SCAN+rVV10 single point, 11 runs (spin-polarised, light settings): from 8 s (9 atoms, 144 k-points) to 25 s (18 atoms, 80 k-points) on 16 vCPUs (AMD EPYC), summing to 3.0 min.", "r²SCAN+rVV10 relaxation, 3 runs (9 atoms): from 15 s (144 k-points, 7 steps) to 25 s (400 k-points, 5 steps) on 16 vCPUs (AMD EPYC), summing to 60 s.", "r²SCAN+rVV10 single point with band energies, 3 runs (9 atoms, 225 k-points): from 8 s (bands at 36 k-points) to 22 s (bands at 239 k-points) on 16 vCPUs (AMD EPYC), summing to 42 s.", "r²SCAN+rVV10 single point with density of states (9 atoms, 108 k-points, 864-point k-mesh for the density of states): 16 s on 16 vCPUs (AMD EPYC).", "r²SCAN+rVV10+SOC single point with density of states (9 atoms, 108 k-points, 864-point k-mesh for the density of states): 48 s on 16 vCPUs (AMD EPYC).", "r²SCAN+rVV10+SOC single point with band energies (9 atoms, 108 k-points, bands at 11 k-points): 23 s on 16 vCPUs (AMD EPYC).", "Together these used 1.7 vCPU-hours."]}}